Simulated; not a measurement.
{"formula": "Cs3Ba(PO4)2", "space_group": "C2/m", "property": "relaxed structure and formation energy", "method": {"name": "r²SCAN", "program": "dft", "known_error": "On oxides and halides in our tests, it missed measured formation enthalpies by 0.07 eV per atom and volumes by 1% on average. Its competing phases and elements may have used any of our builds. Put on one zero, their energies agreed within 0.13 meV per atom in nine of ten, but about one magnetic run in fifty ended in another state."}, "notes": ["A learned potential took the relaxation's first steps, and DFT finished it. No distortion of lower symmetry was looked for, except any that an order of spins or orbitals brings, so the crystal may be unstable against one.", "The hull is built from a list of measured and predicted phases of these elements, in the same method. Most of those were relaxed by a learned potential and then loosely by DFT, which in a few left the potential's cell as it was.", "A label such as Cs1 counts that element's sites, in the structure's order.", "The formation energy is relative to bcc Cs, bcc Ba, black P (measured enthalpies usually start from red P or else from white P, which lies higher) and O₂ molecules.", "Our list of phases has no other structure of this formula, so none was compared.", "By the formula's charges, its anions' p bands have holes, which r²SCAN tends to spread too far. A real crystal would probably trap those, on single anions or between two, and so have a wider gap.", "r²SCAN can choose the wrong magnetic order, or give one to a crystal that really has none."], "caution": "Some of these results are doubtful; see the notes after them.", "structure": {"cell": {"a": 10.881, "b": 6.219, "c": 8.249, "beta": 94.06}, "sites": [["Cs", "2a", 0, 0, 0], ["Cs", "4i", 0.3299, 0, 0.2857], ["Ba", "2c", 0, 0, 0.5], ["P", "4i", 0.3435, 0, 0.7473], ["O", "4i", 0.2025, 0, 0.7058], ["O", "4i", 0.3615, 0, 0.9352], ["O", "8j", 0.0982, 0.2968, 0.3218]], "relaxed_in": "r²SCAN", "before_relaxation": {"source": "a calculated one from the Alexandria database", "space_group": "P-3m1", "cell": {"a": 6.302, "c": 8.577}, "sites": [["Cs", "1a", 0, 0, 0], ["Cs", "2d", "1/3", "2/3", 0.2694], ["Ba", "1b", 0, 0, 0.5], ["P", "2d", "1/3", "2/3", 0.7437], ["O", "2d", "1/3", "2/3", 0.9249], ["O", "6i", 0.1981, 0.8019, 0.6848]]}}, "values": {"formation_energy_eV_per_atom": -2.493, "energy_above_hull_meV_per_atom": 55, "cohesive_energy_eV_per_atom": 4.89, "band_gap_eV": 0.11, "gap_is_direct": false, "least_direct_gap_eV": 0.15, "density_g_per_cm3": 4.33, "volume_Å3_per_atom": 19.89, "magnetic_order": "ferromagnetic", "kind_of_order_is_decided_in_this_method": false, "net_moment_μB_per_formula_unit": 1.0, "dimensions_of_bonding": 3, "is_polar": false, "nearest_neighbours_Å": {"P–O": 1.54, "Ba–O": 2.63, "Cs–O": 2.94}, "neighbours": {"Cs1": "12 O (10 at 3.35 to 3.48 and 2 at 4.01 Å)", "Cs2": "9 O at 2.94 to 3.51 Å [2 more O at 3.82 to 3.93 Å]", "Ba": "6 O (4 at 2.63 and 2 at 2.68 Å) [BaO₆ octahedron]", "P": "4 O (2 at 1.54 and 2 at 1.55 Å)", "O1": "1 P at 1.55 Å, 1 Ba at 2.68 Å and 3 Cs (2 at 3.13 and 1 at 3.39 Å)", "O2": "1 P at 1.55 Å and 7 Cs (1 at 2.94, 2 at 3.48 and 4 at 3.93 to 4.10 Å)", "O3": "1 P at 1.54 Å, 1 Ba at 2.63 Å and 4 Cs at 3.16 to 3.51 Å"}, "shortest_distances_of_other_pairs_Å": {"Cs–P": 3.58, "Cs–Ba": 3.97}, "lowest_mixture_of_other_formulas": [{"formula": "CsBaPO4", "space_group": "Pnma", "share_of_atoms": 0.5, "formation_energy_eV_per_atom": -2.854, "structure_is_by_analogy": true}, {"formula": "Cs4P2O7", "space_group": "P6_3/mmc", "share_of_atoms": 0.464, "formation_energy_eV_per_atom": -2.413, "structure_is_by_analogy": true}, {"formula": "O2", "space_group": "C2/m", "share_of_atoms": 0.036, "formation_energy_eV_per_atom": -0.028, "structure_is_from": "the Materials Project"}], "energy_above_that_mixture_meV_per_atom": 55}, "notes_on_the_results": {"notes": ["The crystal's relaxation began in space group P-3m1 with 14 atoms in the primitive cell, and didn't keep that symmetry.", "Through its 6 O, Ba shares corners with 6 P. Through its 4 O, P shares corners with 3 Ba. That count leaves out Cs.", "The magnetic order is undecided, since the lowest states are too close to rank with confidence.", "The gap depends on the order: in r²SCAN and on the same k-points, another state, with opposed spins and no net moment, has a gap that is 0.12 eV wider.", "The band gap is indirect, from the zone-boundary point k = (0.5, 0.5, 0) to the zone-boundary point k = (1, 0, −0.5). Both edges of the gap belong to the minority spin. The least direct gap within one spin lies at the zone-boundary point k = (1, 0, −0.5). Here k is in the reciprocal axes of the conventional cell."]}, "run_times": {"relaxation_and_ground_state": ["The learned potential PET-MAD, first guess at the structure, which DFT may not use (14 atoms): 15 s on 4 vCPUs (AMD EPYC).", "r²SCAN single point, 5 runs (14 atoms): from 11 s (36 k-points, spin-polarised) to 58 s (108 k-points, spin-polarised, light settings) on 4 vCPUs (Intel Xeon), summing to 2.1 min.", "r²SCAN single point, 15 runs (spin-polarised): from 5 s (28 atoms, 54 k-points, light settings) to 79 s (28 atoms, 192 k-points) on 16 vCPUs, summing to 7.4 min.", "r²SCAN relaxation, 4 runs (spin-polarised): from 8 s (14 atoms, 144 k-points, 6 steps) to 67 s (28 atoms, 72 k-points, 8 steps) on 16 vCPUs, summing to 3.1 min.", "r²SCAN single point with band energies, 4 runs (14 atoms, 144 k-points, spin-polarised): from 14 s (bands at 11 k-points) to 45 s (bands at 143 k-points) on 16 vCPUs (Intel Xeon), summing to 1.8 min.", "Together these used 3.4 vCPU-hours."]}}